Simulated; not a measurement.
{"formula": "C17H10ClF4N3", "space_group": "P-1", "property": "band gap", "method": {"name": "HSE06, without phonons or spin–orbit coupling, but for the values that name the coupling", "program": "dft", "known_error": ""}, "notes": ["HSE06's band edges were sought on its k-mesh, at points where the ground state's bands lie at or near their edges, and where its own levels pointed to a narrower gap. So a place that symmetry doesn't fix is usually taken from those bands, and is only rough.", "Coordinates of k are in the reciprocal axes of the conventional cell."], "structure": {"cell": {"a": 6.679, "b": 8.97, "c": 13.25, "alpha": 70.45, "beta": 79.75, "gamma": 75.9}, "sites": [["C", "2i", 0.004, 0.2172, 0.4674], ["C", "2i", 0.0385, 0.7567, 0.3548], ["C", "2i", 0.0723, 0.7607, 0.8357], ["C", "2i", 0.0724, 0.9267, 0.8099], ["C", "2i", 0.1019, 0.9506, 0.1654], ["C", "2i", 0.1025, 0.8063, 0.4306], ["C", "2i", 0.1316, 0.3186, 0.6096], ["C", "2i", 0.1471, 0.7856, 0.2441], ["C", "2i", 0.2146, 0.9719, 0.0686], ["C", "2i", 0.212, 0.6421, 0.1996], ["C", "2i", 0.2277, 0.3348, 0.506], ["C", "2i", 0.2556, 0.6879, 0.0787], ["C", "2i", 0.3705, 0.8298, 0.052], ["C", "2i", 0.3733, 0.6927, 0.2394], ["C", "2i", 0.4066, 0.7093, 0.7657], ["C", "2i", 0.4113, 0.8719, 0.7371], ["C", "2i", 0.4862, 0.2315, 0.8564], ["H", "2i", 0.1162, 0.7203, 0.0377], ["H", "2i", 0.1489, 0.5354, 0.2439], ["H", "2i", 0.1885, 0.0845, 0.0041], ["H", "2i", 0.3599, 0.5869, 0.0559], ["H", "2i", 0.3554, 0.3249, 0.8714], ["H", "2i", 0.4334, 0.6257, 0.3158], ["H", "2i", 0.4262, 0.1353, 0.8458], ["H", "2i", 0.4544, 0.8561, 0.9717], ["H", "2i", 0.4497, 0.0831, 0.3037], ["H", "2i", 0.4598, 0.3776, 0.2522], ["N", "2i", 0.166, 0.2859, 0.436], ["N", "2i", 0.2348, 0.6546, 0.8153], ["N", "2i", 0.2467, 0.9783, 0.7592], ["Cl", "2i", 0.1505, 0.3167, 0.1052], ["F", "2i", 0.058, 0.8343, 0.6031], ["F", "2i", 0.2069, 0.3713, 0.675], ["F", "2i", 0.2645, 0.8797, 0.4051], ["F", "2i", 0.395, 0.4022, 0.4744]], "relaxed_in": "r²SCAN+rVV10", "starting_structure": "a measured one from the Crystallography Open Database"}, "values": {"band_gap_eV": 3.86, "gap_type": "indirect, but nearly direct", "valence_top_at": "Γ", "conduction_bottom_at": "zone-boundary point k = (0, 0.5, 0)", "least_direct_gap_eV": 3.88, "least_direct_gap_at": "near k = (−0.17, 0.07, 0.28)", "band_gap_with_spin_orbit_eV": 3.86}, "ground_state": {"method": "r²SCAN+rVV10", "program": "dft", "energy_above_hull_meV_per_atom": 376, "band_gap_eV": 3.01, "magnetic_order": "none"}, "notes_on_the_results": {"notes": ["Spin–orbit coupling doesn't change the gap in r²SCAN on this structure, and so is taken not to change HSE06's."]}, "run_times": {"this_property": ["HSE06 single point with band energies (70 atoms, 8 k-points, bands at 6 k-points): 61 s on 32 vCPUs (Intel Xeon).", "r²SCAN single point, 2 runs (70 atoms): 19 s (18 k-points) and 43 s (64 k-points) on 16 vCPUs (Intel Xeon).", "r²SCAN single point with band energies, 2 runs (70 atoms, 18 k-points): 24 s (bands at 60 k-points) and 70 s (bands at 94 k-points) on 16 vCPUs.", "r²SCAN+SOC single point with band energies (70 atoms, 18 k-points, with a search for the band edges over many further k-points): 66 s on 16 vCPUs (Intel Xeon).", "Together these used 92 vCPU-minutes.", "Of these, the runs added for a study of the band edges with spin–orbit coupling (methods run: r²SCAN, r²SCAN+SOC) used 59 vCPU-minutes.", "A calculation may also rest on runs that weren't added for it."]}}